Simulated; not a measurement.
{"formula": "Ca10Al6Ge9", "space_group": "R-3m", "property": "pair of antisites", "of": {"defect": "Al and Ca on each other's sites", "charge": 0}, "method": {"name": "r²SCAN supercell, relaxed in a fixed cell", "program": "dft", "known_error": "It wasn't checked against measurement; in our tests larger cells changed it by up to 0.52 eV, and may change it by more where the two atoms aren't neighbours or leave their sites."}, "notes": ["Two nearby atoms of unlike elements, from among Al, Ca and Ge, were exchanged in a supercell of 100 atoms that repeats every 13.9 Å, and all atoms were relaxed in the fixed cell.", "Only the neutral defect was calculated, though in a crystal with a gap a charged one may cost less.", "An element's sites are numbered in the order in which the structure lists them."], "caution": "The crystal's structure or ground state is in some doubt; see the notes after the results.", "structure": {"cell": {"a": 13.879, "c": 21.024}, "sites": [["Ca", "3a", 0, 0, 0], ["Ca", "3b", 0, 0, 0.5], ["Ca", "18f", 0.2917, 0, 0], ["Ca", "18g", 0.2916, 0, 0.5], ["Ca", "18h", 0.098, 0.902, 0.2464], ["Al", "18h", 0.0705, 0.9295, 0.6445], ["Al", "18h", 0.096, 0.904, 0.8733], ["Ge", "18h", 0.1065, 0.8935, 0.0978], ["Ge", "18h", 0.1082, 0.8918, 0.4038], ["Ge", "18h", 0.1344, 0.8656, 0.7558]], "relaxed_in": "r²SCAN", "starting_structure": "a calculated one from the Materials Project"}, "values": {"energy_to_exchange_two_nearby_atoms_eV": 1.52}, "ground_state": {"method": "r²SCAN", "program": "dft", "energy_above_hull_meV_per_atom": 0, "magnetic_order": "none"}, "notes_on_the_results": {"notes": ["The cheapest pair that stays exchanged is Al1–Ca5 (3.11 Å), whose exchange takes 1.52 eV.", "The mean distance to the atoms that were nearest to each site goes from 2.60 to 2.85 Å with Ca on Al1's site (3 Ge, which end at 2.79 to 2.95 Å) and from 3.04 to 3.07 Å with Al on Ca5's site (1 Ca, 1 Al and 4 Ge, which end at 2.65 to 4.03 Å). Those atoms are each site's nearest before the swap, and needn't be so afterwards. The distances that shorten by 0.4 Å or more, to under 3.6 Å, are 1 Al–Ge from 3.32 to 2.60 Å, 1 Ca–Ge from 4.08 to 3.23 Å, 1 Al–Ge from 3.08 to 2.65 Å and 1 Al–Ca from 3.80 to 3.38 Å. In all, 1 Al and 1 Ca move by 0.7 to 0.9 Å.", "The crystal's gap in r²SCAN is 0.16 eV, and the swap leaves no level deep in it, and no free electrons or holes.", "A learned potential (PET-OMat) gave DFT its first guesses, and found no other low minimum by pushing the atoms around this pair, leaving aside any in which it goes back. Also relaxed: Al2–Ca5 (3.43 Å), 0.21 eV higher; Al1–Ca4 (4.07 Å), 0.21 eV higher; Al1–Ge2 (2.50 Å), 0.24 eV higher; Al1–Ge3 (2.80 Å), 0.40 eV higher; Al2–Ge3 (2.64 Å), 0.41 eV higher; Al2–Ge3 (2.60 Å), 0.42 eV higher; Al1–Ca3 (3.50 Å), 0.44 eV higher; Al2–Ge1 (2.52 Å), 0.62 eV higher; Al2–Ca1 (3.53 Å), 0.63 eV higher; Al1–Ge1 (4.08 Å), 0.67 eV higher; Al2–Ca4 (3.46 Å), 0.69 eV higher; Al2–Ca3 (3.55 Å), 0.72 eV higher; and 8 more. Ca5–Ge3 (2.89 Å), Ca5–Ge2 (3.32 Å), Ca5–Ge1 (3.13 Å), Ca4–Ge1 (3.16 Å), Ca2–Ge2 (3.30 Å) and Ca1–Ge1 (3.28 Å) don't count, since on relaxing one of the two atoms goes back to its own site. Further pairs were relaxed only with that potential, which puts Al2–Ca2 (7.19 Å), Al1–Ca1 (6.34 Å), Ca5–Ge2 (3.08 Å) and 14 more higher, though it can misrank them, but can't rule out Ca5–Ge1 (5.56 Å) and Ca4–Ge1 (6.43 Å).", "The remaining notes are on the crystal's structure and ground state.", "In r²SCAN, a gap as narrow as this crystal's is often half the real one, or less."]}, "run_times": {"this_property": ["The learned potential PET-OMat, relaxations of a supercell with an antisite pair, 2 runs (100 atoms): 2.3 min (9 defect positions) and 3.1 min (37 defect positions) on 16 vCPUs (AMD EPYC).", "r²SCAN relaxation in a fixed cell, 36 runs (100 atoms, 9 k-points): from 1.9 min (7 steps) to 11 min (spin-polarised, 6 steps) on 16 vCPUs (Intel Xeon), summing to 2.9 h.", "r²SCAN single point, 63 runs: from 18 s (50 atoms, 18 k-points) to 12 min (100 atoms, 9 k-points, spin-polarised) on 16 vCPUs, summing to 4.6 h.", "Together these used 123 vCPU-hours.", "Its runs, timed or not, include those on the perfect crystal."]}}